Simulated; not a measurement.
{"formula": "CsTlCoCl6", "space_group": "C2", "property": "relaxed structure and formation energy", "method": {"name": "r²SCAN+U+rVV10 (U = 2.3 eV on Co)", "program": "our DFT code", "known_error": "On oxides and halides with a U in our tests, it missed measured formation enthalpies by 0.03 eV per atom and volumes by 2% on average. Its competing phases and elements may have used any of our builds. Put on one zero, their energies agreed within 0.13 meV per atom in nine of ten, but about one magnetic run in fifty ended in another state."}, "notes": ["A learned potential took the relaxation's first steps, and DFT finished it. No distortion of lower symmetry was looked for, except any that an order of spins or orbitals brings, so the crystal may be unstable against one.", "The values with spin–orbit coupling rest on a further run, with no atom moved and the spins started along c. All the others leave it out. In our tests on six compounds, our DFT code and VASP differed by 0.01 eV per atom on average in the coupling's effect on the formation energy.", "The hull is built from a list of measured and predicted phases of these elements, in the same method. Most of those were relaxed by a learned potential and then loosely by DFT, which in a few left the potential's cell as it was.", "The energies of the metals with a U, and of O₂, F₂ and Cl₂, each have a shift that is fitted to measured formation enthalpies.", "A label such as Cl1 counts that element's sites, in the structure's order.", "The crystal's structure is within 0.1 Å of space group P312.", "The formation energy is relative to bcc Cs, hcp Tl, Co's fitted energy and Cl₂'s fitted energy.", "Our list of phases has no other structure of this formula, so none was compared.", "Its gap is called direct or indirect in the zone of the magnetic cell, which is twice as large as the crystal's primitive cell and folds its bands.", "In our tests on five chlorides and bromides, the gap in r²SCAN with a U was up to 1.5 eV too narrow.", "r²SCAN+U+rVV10 can choose the wrong magnetic order, or give one to a crystal that really has none."], "caution": "Some of these results are doubtful; see the notes after them.", "structure": {"cell": {"a": 6.498, "b": 11.343, "c": 7.767, "beta": 90.01}, "sites": [["Cs", "2a", 0, 0, 0], ["Tl", "2b", 0, 0.3339, 0.5], ["Co", "2b", 0, 0.6667, 0.5], ["Cl", "4c", 0.1252, 0.5086, 0.6892], ["Cl", "4c", 0.1687, 0.8119, 0.6859], ["Cl", "4c", 0.1947, 0.1791, 0.6857]], "relaxed_in": "r²SCAN+U+rVV10 (U = 2.3 eV on Co)", "before_relaxation": {"source": "a calculated one from the Alexandria database", "space_group": "C2", "cell": {"a": 6.694, "b": 11.589, "c": 7.761, "beta": 90.54}, "sites": [["Cs", "2a", 0, 0, 0], ["Tl", "2b", 0, 0.3334, 0.5], ["Co", "2b", 0, 0.6689, 0.5], ["Cl", "4c", 0.1133, 0.5113, 0.6906], ["Cl", "4c", 0.1707, 0.8038, 0.687], ["Cl", "4c", 0.2045, 0.1816, 0.6849]]}}, "values": {"formation_energy_eV_per_atom": -1.256, "energy_above_hull_meV_per_atom": 40, "band_gap_eV": 2.62, "gap_is_direct": false, "least_direct_gap_eV": 2.63, "density_g_per_cm3": 3.53, "volume_Å3_per_atom": 31.81, "magnetic_order": "antiferromagnetic", "kind_of_order_is_decided_in_this_method": false, "net_moment_μB_per_formula_unit": 0.0, "formation_energy_with_spin_orbit_eV_per_atom": -1.246, "band_gap_with_spin_orbit_eV": 2.63, "dimensions_of_bonding": 3, "is_polar": false, "nearest_neighbours_Å": {"Co–Cl": 2.45, "Tl–Cl": 2.6, "Cs–Cl": 3.42}, "neighbours": {"Cs": "6 Cl (4 at 3.42 and 2 at 3.43 Å)", "Tl": "6 Cl at 2.60 Å [TlCl₆ octahedron, angles 81 to 97°]", "Co": "6 Cl (2 at 2.45 and 4 at 2.46 Å) [CoCl₆ octahedron, angles 86 to 97°]", "Cl1": "1 Co at 2.46 Å, 1 Tl at 2.60 Å (Co–Cl–Tl 97°) and 1 Cs at 3.43 Å", "Cl2": "1 Co at 2.45 Å, 1 Tl at 2.60 Å (Co–Cl–Tl 96°) and 1 Cs at 3.42 Å", "Cl3": "1 Co at 2.46 Å, 1 Tl at 2.60 Å (Co–Cl–Tl 96°) and 1 Cs at 3.42 Å"}, "shortest_distances_of_other_pairs_Å": {"Tl–Co": 3.76}, "lowest_mixture_of_other_formulas": [{"formula": "Cs3Tl2Cl9", "space_group": "R-3c", "share_of_atoms": 0.518, "formation_energy_eV_per_atom": -1.575, "structure_is_from": "the Materials Project"}, {"formula": "CoCl2", "space_group": "R-3m", "share_of_atoms": 0.333, "formation_energy_eV_per_atom": -1.06, "structure_is_from": "the Materials Project"}, {"formula": "TlCl3", "space_group": "C2/m", "share_of_atoms": 0.148, "formation_energy_eV_per_atom": -0.855, "structure_is_from": "the Materials Project"}], "energy_above_that_mixture_meV_per_atom": 40}, "notes_on_the_results": {"notes": ["The lowest orders that were compared lie within 1 meV per magnetic atom of each other, so in this method the crystal would order only below about 10 K, if at all, unless other pairs of spins couple more strongly.", "Through its 6 Cl, Tl shares edges with 3 Co. Through its 6 Cl, Co shares edges with 3 Tl. That count leaves out Cs.", "The magnetic order is undecided, since the lowest states are too close to rank with confidence.", "Occupations of the d shells' natural orbitals, out of 1 for each spin, with U = 2.3 eV on Co: Co, majority 1.00 × 5 and minority 0.99 × 2, 0.13 × 2, 0.03.", "The electrons with a U may settle in several states, and this is the lowest that a search found in this cell."]}, "run_times": {"relaxation_and_ground_state": ["The learned potential PET-OMat, first guess at the structure, which DFT may not use (9 atoms): 9 s on 4 vCPUs (AMD EPYC).", "Our DFT code, r²SCAN+U+rVV10 single point, 8 runs (9 atoms): from 14 s (36 k-points, light settings) to 32 s (36 k-points, spin-polarised) on 4 vCPUs (Intel Xeon), summing to 3.1 min.", "Our DFT code, r²SCAN+U+rVV10 single point, 7 runs (18 atoms, spin-polarised, light settings): from 9 s to 17 s (both of those: 18 k-points) on 16 vCPUs (Intel Xeon), summing to 93 s.", "Our DFT code, r²SCAN+U+rVV10 search for the lowest filling of the orbitals, 3 runs (spin-polarised, light settings): from 56 s to 5.1 min (both of those: 9 atoms, 12 k-points) on 4 vCPUs (Intel Xeon), summing to 7.5 min.", "Our DFT code, r²SCAN+U+rVV10 relaxation, 5 runs (spin-polarised): from 17 s (9 atoms, 144 k-points, 2 steps) to 1.8 min (18 atoms, 90 k-points, 2 steps) on 16 vCPUs, summing to 3.4 min.", "Our DFT code, r²SCAN+U+rVV10 single point with band energies, 3 runs (18 atoms, spin-polarised): from 16 s (12 k-points, bands at 13 k-points) to 2.7 min (90 k-points, bands at 95 k-points) on 16 vCPUs (Intel Xeon), summing to 4.5 min.", "Our DFT code, r²SCAN+U+rVV10+SOC single point with band energies (18 atoms, 12 k-points, bands at 13 k-points): 72 s on 16 vCPUs (Intel Xeon).", "Together these used 3.6 vCPU-hours."]}}